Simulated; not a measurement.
{"formula": "Au5Al4", "space_group": "Immm", "property": "orbital make-up of the electronic states", "method": {"name": "r²SCAN, with Löwdin's projections of the states", "program": "our DFT code", "known_error": "In our tests on 61 crystals, our DFT code and VASP agreed within 0.05 eV on a centre and 1 point on a share nine times in ten, but another choice of orbitals often changes a share by 10 to 60% of itself, and typically moves a centre by 0.1 eV, or by 0.3 for an early metal's d and 0.7 for a metal's p."}, "notes": ["Our DFT code projects the states on free atoms' orbitals, made orthogonal by Löwdin's method, and our own script averages over energy, so counts and shares are approximate.", "A shell's centre is the mean energy of the middle 80% of its filled states, over all its element's atoms, and its marks are the means around their 10% and 90% points. Its count includes its share of the bonds, so a formally empty shell has one too.", "Energies are from the Fermi level, and states are counted down to −12 eV, or −17 for Al 3p. A shell may have gaps between its marks, so its centre is a mean and needn't be a level. Weight in a distant band can pull a mark far out, and the centre too.", "Densities of states are of both spins, and are converged to about 5%, except beside narrow peaks and in dips. Those at the Fermi level are averaged over about 0.1 eV, so beside a steep edge they take in its tail.", "These states are calculated without spin–orbit coupling, which would split Au 5d."], "caution": "Some of these results are doubtful; see the notes after them.", "values": {"filled_shells": {"Au 5d": {"electrons_per_atom": 9.6, "centre_eV": -5.57, "lower_mark_eV": -7.3, "upper_mark_eV": -3.8}, "Al 3p": {"electrons_per_atom": 2.4, "centre_eV": -4.82, "lower_mark_eV": -8.9, "upper_mark_eV": -0.9}}, "states_at_the_fermi_level_per_eV_per_atom": 0.22, "mean_states_per_eV_per_atom_in_ranges_from_the_fermi_level": {"−1.5 to 0 eV": 0.29, "−0.3 to 0 eV": 0.24, "0 to 0.3 eV": 0.19, "0 to 1.5 eV": 0.25}, "shares_at_the_fermi_level_percent": {"Al 3p": 41, "Au 5d": 15, "the rest": 43}, "states_at_the_fermi_level_per_eV_per_atom_of_its_element": {"Au 5d": 0.059, "Al 3p": 0.2}}, "structure": {"cell": {"a": 3.274, "b": 8.279, "c": 10.952}, "sites": [["Au", "2a", 0, 0, 0], ["Au", "4g", 0, 0.3359, 0], ["Au", "4i", 0, 0, 0.2931], ["Al", "8l", 0, 0.3177, 0.3453]], "relaxed_in": "r²SCAN", "starting_structure": "a calculated one from the Alexandria database"}, "ground_state": {"method": "r²SCAN", "program": "our DFT code", "energy_above_hull_meV_per_atom": 88, "magnetic_order": "none"}, "notes_on_the_results": {"notes": ["Within 1.5 eV of the Fermi level the density of states, per eV and atom and averaged over about 0.1 eV, is highest (0.38) at +1.40 eV. Within 1.5 eV of the Fermi level it is lowest (0.18) at +0.25 eV.", "The rest of the states lies in shells that aren't named, such as most elements' outer s, or in no orbital, as between the atoms. At the Fermi level it is so large that the named shells are a poor description. Most metals' empty p shells aren't projected on, so their neighbours' counts and shares take in part of that weight."]}, "run_times": {"this_property": ["Our DFT code, r²SCAN single point with density of states (9 atoms, 12×12×12 k-mesh, 22×22×22 k-mesh for the density of states): 70 s on 16 vCPUs (AMD EPYC)."]}}